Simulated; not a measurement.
{"formula": "(NH4)2VOF4", "space_group": "Pna2_1", "property": "orbital make-up of the electronic states", "method": {"name": "r²SCAN+U+rVV10 (U = 1 eV on V), with Löwdin's projections of the states", "program": "our DFT code", "known_error": "In our tests on eleven compounds of Cr to Ni, VASP's U, which acts on other orbitals than our DFT code's, gave the d states 1 to 9 points more of the valence edge, in one made the lowest empty state another band's, and moved the d states' centre up by up to 0.4 eV and the anion's p down by up to 0.6 in the five where those were compared, while another choice of orbitals often changes a share by 10 to 60% of itself."}, "notes": ["Our DFT code projects the states on free atoms' orbitals, made orthogonal by Löwdin's method, and our own script averages over energy, so counts and shares are approximate.", "A shell's centre is the mean energy of the middle 80% of its filled states, over all its element's atoms, and its marks are the means around their 10% and 90% points. Its count includes its share of the bonds, so a formally empty shell has one too.", "What a shell has below the lowest energy that is counted, as in the 2s bands of N, O and F, is left out, so its count can be short.", "Energies are from the valence-band top, and states are counted down to −12 eV. A shell may have gaps between its marks, so its centre is a mean and needn't be a level. Weight in a distant band can pull a mark far out, and the centre too.", "The U lowers the filled states of the shell that it acts on and raises the empty ones, so these figures depend on its size.", "The shares of the highest filled and the lowest empty state are means over any states that are degenerate with them. Those within 0.3 eV can differ, since a flatter band nearby can outweigh that state.", "The rest of the states lies in shells that aren't named, such as most elements' outer s, or in no orbital, as between the atoms. Most metals' empty p shells aren't projected on, so their neighbours' counts and shares take in part of that weight.", "The remaining notes are on the crystal's structure and ground state.", "r²SCAN+U+rVV10 can choose the wrong magnetic order, or give one to a crystal that really has none.", "A U can give moments to a compound with one d electron that really has none, as it does the metal SrVO₃, and VO₂, whose ions really pair."], "caution": "The crystal's structure or ground state is in some doubt; see the notes after the results.", "structure": {"cell": {"a": 7.562, "b": 11.701, "c": 5.7}, "sites": [["N", "4a", 0.0079, 0.233, 0], ["N", "4a", 0.1599, 0.4103, 0.4927], ["H", "4a", 0.0259, 0.7784, 0.6734], ["H", "4a", 0.0384, 0.1555, 0.9281], ["H", "4a", 0.0483, 0.3685, 0.5475], ["H", "4a", 0.092, 0.7282, 0.4069], ["H", "4a", 0.1138, 0.2876, -0.0068], ["H", "4a", 0.1531, 0.4236, 0.3149], ["H", "4a", 0.1735, 0.488, 0.5783], ["H", "4a", 0.2286, 0.8621, 1.0232], ["V", "4a", 0.1683, 0.0709, 0.5145], ["O", "4a", 0.2006, 0.6333, 0.1984], ["F", "4a", -0.0028, 0.1898, 0.4701], ["F", "4a", 0.0055, 1.0112, 0.7554], ["F", "4a", 0.2118, 0.6107, 0.7331], ["F", "4a", 0.221, 0.4229, 1.0037]], "relaxed_in": "r²SCAN+U+rVV10 (U = 1 eV on V)", "starting_structure": "a calculated one from the Materials Project"}, "values": {"filled_shells": {"N 2p": {"electrons_per_atom": 4.2, "centre_eV": -8.3, "lower_mark_eV": -8.7, "upper_mark_eV": -5.9}, "H 1s": {"electrons_per_atom": 0.4, "centre_eV": -8.39, "lower_mark_eV": -8.7, "upper_mark_eV": -7.8}, "V 3d": {"electrons_per_atom": 2.9, "centre_eV": -3.4, "lower_mark_eV": -5.7, "upper_mark_eV": 0.0}, "O 2p": {"electrons_per_atom": 4.7, "centre_eV": -3.25, "lower_mark_eV": -4.8, "upper_mark_eV": -2.6}, "F 2p": {"electrons_per_atom": 5.7, "centre_eV": -4.27, "lower_mark_eV": -5.8, "upper_mark_eV": -3.1}}, "shares_within_0.3_eV_of_the_valence_band_top_percent": {"V 3d": 78, "F 2p": 20, "the rest": 1}, "shares_within_0.3_eV_of_the_conduction_band_bottom_percent": {"V 3d": 71, "O 2p": 20, "F 2p": 5, "H 1s": 1, "the rest": 3}, "shares_of_the_highest_filled_state_percent": {"V 3d": 77, "F 2p": 20, "the rest": 1}, "shares_of_the_lowest_empty_state_percent": {"V 3d": 71, "O 2p": 21, "F 2p": 3, "H 1s": 1, "the rest": 3}, "other_spins_edge_below_the_valence_band_top_eV": 2.47, "other_spins_edge_above_the_conduction_band_bottom_eV": 0.75, "top_and_bottom_have_opposite_spins": false}, "ground_state": {"method": "r²SCAN+U+rVV10", "program": "our DFT code", "energy_above_hull_meV_per_atom": 8, "magnetic_order": "ferromagnetic", "kind_of_order_is_decided_in_this_method": false}, "notes_on_the_results": {"notes": ["The remaining notes are on the crystal's structure and ground state.", "The magnetic order is undecided, since the lowest states are too close to rank with confidence.", "The electrons with a U may settle in several states, and this is the lowest that a search found in this cell."]}, "run_times": {"this_property": ["Our DFT code, r²SCAN+U+rVV10 single point with density of states (64 atoms, 60 k-points, 400-point k-mesh for the density of states, spin-polarised): 6.4 min on 16 vCPUs (AMD EPYC)."]}}